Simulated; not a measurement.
{"formula": "In2SbP", "space_group": "P-4m2", "property": "second-order optical susceptibility", "method": {"name": "r²SCAN perturbation theory to third order, for the electrons at low frequency with the ions held, on the structure from r²SCAN+rVV10", "program": "The DFT code, with our own scripts for the figures over directions", "known_error": "The error of these figures isn't known, since our tests against measurement counted no such run."}, "notes": ["The response has local fields but no excitons, and keeps r²SCAN's own gap, which is about 0.1 eV on its k-mesh, though a mesh can miss the band edges.", "A direction in square brackets is a lattice vector's."], "caution": "Some of these results are doubtful; see the notes after them.", "values": {"powder_d_pm_per_V": null, "largest_d_with_pump_and_harmonic_polarised_alike_pm_per_V": null}, "structure": {"cell": {"a": 4.38, "c": 6.221}, "sites": [["In", "2g", 0, 0.5, 0.2748], ["Sb", "1a", 0, 0, 0], ["P", "1c", 0.5, 0.5, 0.5]], "relaxed_in": "r²SCAN+rVV10", "starting_structure": "a calculated one from the Open Quantum Materials Database"}, "ground_state": {"method": "r²SCAN+rVV10", "program": "dft", "energy_above_hull_meV_per_atom": 51, "magnetic_order": "none"}, "notes_on_the_results": {"notes": ["This run failed a check, so its figures are only in these notes, as calculated, and aren't given as values. In r²SCAN+rVV10 the gap is only 0.10 eV, under our limit of 0.3 eV, below which a response of third order may be far off. In r²SCAN+rVV10 the least direct gap is only 0.10 eV, under our limit of 0.7 eV, below which a response of third order depends strongly on the gap, and may not be converged.", "d = χ⁽²⁾/2 in pm/V, with x, y and z along a, b and c: d₃₁ = +535, and symmetry gives the rest.", "Kurtz and Perry's root mean square over orientations, as for a powder, is 452 pm/V. With the pump and its harmonic polarised alike, d reaches 617 pm/V, along [201].", "The electrons' refractive index at low frequency is 3.789 for light polarised across c and 3.666 along it. Miller's ratio, the powder's d over the cube of the mean susceptibility of 13.0, is 0.203 pm/V. The run bounds its own numerical error at 1.75 pm/V in an entry of d.", "Spin–orbit coupling, which this response leaves out, closes the crystal's calculated gap, and if it closes the real one these values don't hold.", "The remaining notes are on the crystal's structure and ground state.", "In r²SCAN+rVV10, a gap as narrow as this crystal's is often half the real one, or less."]}, "run_times": {"this_property": ["r²SCAN DFPT Raman tensors and χ⁽²⁾ with their ground state (4 atoms, 144 k-points, 3,240-point k-mesh for the density and further k-points of its own for the field's response): 1.9 min on 16 vCPUs (AMD EPYC)."]}}